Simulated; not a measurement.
{"formula": "Hf6BSb2", "space_group": "P-62m", "property": "electric field gradients and quadrupole couplings", "method": {"name": "r²SCAN", "program": "dft", "known_error": "In our tests on 74 crystals, 83 quadrupole couplings of various elements lay typically 10% from the measured ones, and within 25% four times in five, though small ones can be far off."}, "notes": ["The gradients are for atoms at rest. Vzz is the tensor's principal value of largest size. A coupling is the size of eQVzz/h, for the isotope's tabulated quadrupole moment Q (Stone, IAEA, INDC(NDS)-0833, 2021). A site's number counts its element's sites in the structure's order.", "Spin–orbit coupling is left out, which can move the gradients at and beside Hf and Sb. In our tests it moved some heavy elements' by next to nothing, and Bi's in Bi₂Se₃ by over half."], "caution": "Some of these results are doubtful; see the notes after them.", "structure": {"cell": {"a": 7.457, "c": 3.683}, "sites": [["Hf", "3f", 0.3919, 0, 0], ["Hf", "3g", 0.7692, 0, 0.5], ["B", "1a", 0, 0, 0], ["Sb", "2d", "1/3", "2/3", 0.5]], "relaxed_in": "r²SCAN", "starting_structure": "a guess, made by putting other elements into another crystal's structure, and relaxing or resizing it with learned potentials"}, "values": {"sites": {"Hf1": {"Vzz_1e21_V_per_m2": 13.6, "asymmetry": 0.41, "isotope": "177Hf", "quadrupole_coupling_size_MHz": 1110, "highest_NQR_line_MHz": 234}, "Hf2": {"Vzz_1e21_V_per_m2": 3.36, "asymmetry": 0.47, "isotope": "177Hf", "quadrupole_coupling_size_MHz": 274, "highest_NQR_line_MHz": 57.3}, "B": {"Vzz_1e21_V_per_m2": -0.98, "asymmetry": 0.0, "isotope": "11B", "quadrupole_coupling_size_MHz": 0.962, "highest_NQR_line_MHz": 0.481}, "Sb": {"Vzz_1e21_V_per_m2": -1.56, "asymmetry": 0.0, "Vzz_axis": "along c", "isotope": "121Sb", "quadrupole_coupling_size_MHz": 20.4, "highest_NQR_line_MHz": 6.13}}}, "ground_state": {"method": "r²SCAN", "program": "dft", "energy_above_hull_meV_per_atom": 0, "magnetic_order": "none"}, "notes_on_the_results": {"notes": ["By Löwdin's projections, Sb's p orbital along the axis of Vzz holds 1.21 electrons, and the two across it 1.22 each on average. These counts move charge from anions to cations, so they compare only between sites with like neighbours, and to about 0.03 electron. In our tests an imbalance of under 0.2 electron followed the gradient poorly.", "At Hf1, Hf2 and B, a coarser mesh of k-points may change the gradient by up to a quarter, or by 0.04 × 10²¹ V/m² where it is small."]}, "run_times": {"this_property": ["r²SCAN single point with electric field gradients (9 atoms, 2,662 k-points): 73 s on 16 vCPUs (Intel Xeon).", "r²SCAN single point with electric field gradients (9 atoms, 1,377 k-points): 66 s on 4 vCPUs (Intel Xeon).", "r²SCAN single point (9 atoms, 686 k-points): 75 s on 4 vCPUs (Intel Xeon).", "Together these used 29 vCPU-minutes."]}}